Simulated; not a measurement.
{"formula": "Ca2Rh3Si", "space_group": "R-3m", "property": "orbital make-up of the electronic states", "method": {"name": "r²SCAN, with Löwdin's projections of the states", "program": "our DFT code", "known_error": "In our tests on 61 crystals, our DFT code and VASP agreed within 0.05 eV on a centre and 1 point on a share nine times in ten, but another choice of orbitals often changes a share by 10 to 60% of itself, and typically moves a centre by 0.1 eV, or by 0.3 for an early metal's d and 0.7 for a metal's p."}, "notes": ["Our DFT code projects the states on free atoms' orbitals, made orthogonal by Löwdin's method, and our own script averages over energy, so counts and shares are approximate.", "A shell's centre is the mean energy of the middle 80% of its filled states, over all its element's atoms, and its marks are the means around their 10% and 90% points. Its count includes its share of the bonds, so a formally empty shell has one too.", "Energies are from the Fermi level, and states are counted down to −12 eV, or −17 for Si 3p. A shell may have gaps between its marks, so its centre is a mean and needn't be a level. Weight in a distant band can pull a mark far out, and the centre too.", "Densities of states are of both spins, and are converged to about 5%, except beside narrow peaks and in dips. Those at the Fermi level are averaged over about 0.1 eV, so beside a steep edge they take in its tail.", "The rest of the states lies in shells that aren't named, such as most elements' outer s, or in no orbital, as between the atoms. Most metals' empty p shells aren't projected on, so their neighbours' counts and shares take in part of that weight.", "The empty d shell of Ca is projected on for the shares, and not for the counts.", "The d shell of Ca is wide enough to take in part of the neighbours' states, so its weight at the Fermi level can be too high."], "structure": {"cell": {"a": 5.528, "c": 11.614}, "sites": [["Ca", "6c", 0, 0, 0.3722], ["Rh", "9d", 0.5, 0, 0.5], ["Si", "3a", 0, 0, 0]], "relaxed_in": "r²SCAN", "starting_structure": "a calculated one from the Open Quantum Materials Database"}, "values": {"filled_shells": {"Rh 4d": {"electrons_per_atom": 8.6, "centre_eV": -2.25, "lower_mark_eV": -4.0, "upper_mark_eV": -0.8}, "Si 3p": {"electrons_per_atom": 3.0, "centre_eV": -3.55, "lower_mark_eV": -5.1, "upper_mark_eV": -1.1}}, "states_at_the_fermi_level_per_eV_per_atom": 0.43, "mean_states_per_eV_per_atom_in_ranges_from_the_fermi_level": {"−1.5 to 0 eV": 1.0, "−0.3 to 0 eV": 0.45, "0 to 0.3 eV": 0.44, "0 to 1.5 eV": 0.41}, "shares_at_the_fermi_level_percent": {"Rh 4d": 58, "Si 3p": 13, "Ca 3d": 10, "the rest": 18}, "states_at_the_fermi_level_per_eV_per_atom_of_its_element": {"Ca 3d": 0.14, "Rh 4d": 0.51, "Si 3p": 0.35}}, "ground_state": {"method": "r²SCAN", "program": "our DFT code", "energy_above_hull_meV_per_atom": 0, "magnetic_order": "none"}, "notes_on_the_results": {"notes": ["Within 1.5 eV of the Fermi level the density of states, per eV and atom and averaged over about 0.1 eV, is highest (1.69) at −0.90 eV. Within 1.5 eV of the Fermi level it is lowest (0.28) at +1.00 eV."]}, "run_times": {"this_property": ["Our DFT code, r²SCAN single point with density of states, 2 runs (6 atoms, 8×8×8 k-mesh, 15×15×15 k-mesh for the density of states): 11 to 13 s each on 16 vCPUs (AMD EPYC).", "Of these, the runs added for the analysis of the shells (methods run: r²SCAN) used 2.9 vCPU-minutes.", "Of these, the runs added for the analysis of the Fermi level (methods run: r²SCAN) used 3.5 vCPU-minutes.", "A calculation may also rest on runs that weren't added for it."]}}